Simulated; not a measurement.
{"material": "Zn(0001) on YF₃(010) (β-YF₃ structure)", "family": "metal films on oxides and halides", "design": {"metal": "Zn(0001)", "substrate": "YF3(010)"}, "interface": "Zn(0001) on YF₃(010) (β-YF₃ structure)", "metal_structure": "hcp", "model": "A clean film on a clean face, at 0 K. It is strained to a common cell with at least six of its atoms to a layer, and never to a smaller one or a multiple of that, even where the two lattices match, so it usually meets the face at many different sites. The work of adhesion is the work to part them, or twice the metal's surface energy if that is less. The contact angle follows from it by the Young–Dupré equation.", "method": "r²SCAN+rVV10 with PAW at 450 eV, in the DFT code. The learned potential PET-MAD searched for the face's reconstruction and the film's placing, and DFT relaxed the lowest that it found, with the ceramic's lower half held and the film's outer layers rigid. There is no dipole correction. Each material's crystal and surface energy, and an insulator's band edges, were calculated once beforehand, and aren't among this design's timed runs.", "check_against_measurements": {"summary": "The work of adhesion was compared with published wetting, mostly read at second hand (Harding 1970, Ogino 1973, Li 1992, Gladkikh 2015, and others). Nearly all is of liquid drops, whose works were divided by 0.78, the median ratio of the liquids' measured tensions to the calculated surface energies. On 46 pairs, changes were 0.73 J/m² off, against 0.84 for predicting none, but changes of substrate alone were no better than predicting none, and Fe, Co and Ni on silica came out about 1 J/m² too low. So the least change is supported only for a change of metal. A single contact angle, fitted to all pairs, does better, at 0.60. Pairs that reacted in the laboratory were left out, though some are allowed here, such as Ti on MgO. The angle was not scored, and the height and the barrier are unchecked. Three pairs that were found later, on Y₂O₃ and BaTiO₃, were missed by 0.4 to 0.6 J/m², and leave those figures nearly as they are. Only 16 of the listed crystals were compared, so the rest are unchecked, as are films of Sb, Bi and compounds.", "properties": {"work of adhesion": {"bar": "missed, with an error in a change of 0.73 J/m² where at most 0.45 was allowed, and 73% of signs right where 80% were needed", "least_change_taken_as_resolved": "0.8 J/m²"}}, "failed": {"a work of adhesion's change between two substrates": "an error in a change of 0.68 J/m², against a bar of 0.45 and 0.60 for predicting no change"}}, "known_limit": "The work to part is the strained film's, while the metal's surface energy is the unstrained one. The contact angle, the cap on the work of adhesion and any interface energy therefore mix the two, and may be biased where the strain changes the film's area by over 5%, as it does in this cell. The size of that bias wasn't calculated.", "work_of_adhesion_J_per_m2": 0.31, "work_to_part_J_per_m2": 0.31, "work_to_part_before_sides_relax_J_per_m2": 0.33, "work_to_part_by_PET_MAD_J_per_m2": 0.26, "contact_angle_degrees": 117, "metal_surface_energy_J_per_m2": 0.58, "ceramic_surface_energy_mean_of_both_faces_J_per_m2": 0.81, "first_layer_above_highest_ceramic_atom_angstrom": 2.81, "first_layer_to_nearest_ceramic_atom": {"Zn–F": {"least_angstrom": 2.78, "mean_angstrom": 3.18}, "Zn–Y": {"least_angstrom": 4.16, "mean_angstrom": 4.33}}, "in_the_top_angstrom_of_a_cell_of_the_bare_face": "2 F", "area_angstrom2": 55.3, "film_principal_strains": [-0.0274, -0.0412], "angle_as_laid_between_film_shortest_in_plane_bond_and_face_shortest_repeat_degrees": 30.4, "k_mesh": [6, 2, 1], "electron_barrier_with_HSE06_edges_eV": 3.5, "ceramic_HSE06_gap_on_its_mesh_eV": 10.32, "barrier_range_over_the_middle_atoms_eV": 0.03, "barrier_definition": "The bulk's HSE06 conduction edge, lined up on the electrostatic potential at the slab's middle atoms, less the slab's r²SCAN+rVV10 Fermi level. The range is the span of those atoms' line-ups. That span is between single sites of a thin, relaxed slab, and isn't the mean's error. In 173 test designs the innermost atoms alone moved the mean by at most about 0.25 eV.", "bulk_HSE06_and_r2SCAN_edges_seconds_on_16_CPUs": 31, "crystals": ["YF₃ is indexed in Pnma, with a = 6.364 Å, b = 6.838 Å, c = 4.347 Å, as DFT relaxed it. It started from the Crystallography Open Database's entry 4124705, which PET-MAD relaxed first."], "structure_relaxed_by_PET_MAD": {"cell_angstrom": [[4.347, 0.0, 0.0], [0.0, 12.729, 0.0], [0.0, 0.0, 34.113]], "elements": ["F", "F", "F", "F", "Y", "Y", "Y", "Y", "F", "F", "F", "F", "F", "F", "F", "F", "F", "F", "F", "F", "Y", "Y", "Y", "Y", "F", "F", "F", "F", "F", "F", "F", "F", "F", "F", "F", "F", "Y", "Y", "Y", "Y", "F", "F", "F", "F", "F", "F", "F", "F", "F", "F", "F", "F", "Y", "Y", "Y", "Y", "F", "F", "F", "F", "F", "F", "F", "F", "Zn", "Zn", "Zn", "Zn", "Zn", "Zn", "Zn", "Zn", "Zn", "Zn", "Zn", "Zn", "Zn", "Zn", "Zn", "Zn", "Zn", "Zn", "Zn", "Zn", "Zn", "Zn", "Zn", "Zn", "Zn", "Zn", "Zn", "Zn", "Zn", "Zn", "Zn", "Zn", "Zn", "Zn", "Zn", "Zn", "Zn", "Zn", "Zn", "Zn"], "positions_angstrom": [[3.74, 1.011, 5.5], [3.74, 7.376, 5.5], [2.777, 4.194, 5.5], [2.777, 10.558, 5.5], [3.997, 5.563, 6.757], [3.997, 11.927, 6.757], [2.52, 2.38, 6.757], [2.52, 8.745, 6.757], [0.452, 3.318, 6.714], [0.452, 9.683, 6.714], [1.718, 0.136, 6.714], [1.718, 6.5, 6.714], [2.73, 4.236, 8.074], [2.73, 10.6, 8.074], [3.788, 1.054, 8.074], [3.788, 7.418, 8.074], [1.644, 2.139, 8.891], [1.644, 8.503, 8.891], [0.527, 5.321, 8.892], [0.527, 11.685, 8.892], [0.281, 0.831, 10.19], [0.281, 7.196, 10.19], [1.89, 4.013, 10.19], [1.89, 10.378, 10.19], [3.969, 3.042, 10.198], [3.969, 9.407, 10.198], [2.55, 6.225, 10.198], [2.55, 12.589, 10.198], [0.514, 5.308, 11.468], [0.514, 11.672, 11.468], [1.66, 2.126, 11.468], [1.66, 8.49, 11.468], [3.849, 1.048, 12.388], [3.848, 7.407, 12.392], [2.676, 4.227, 12.394], [2.675, 10.59, 12.388], [4.089, 5.504, 13.62], [4.087, 11.867, 13.613], [2.438, 2.323, 13.617], [2.437, 8.687, 13.618], [0.376, 3.299, 13.668], [0.373, 9.656, 13.661], [1.81, 0.115, 13.663], [1.807, 6.475, 13.669], [2.708, 4.206, 14.98], [2.706, 10.565, 14.963], [3.831, 1.029, 14.962], [3.823, 7.381, 14.975], [1.643, 2.118, 15.815], [1.64, 8.47, 15.812], [0.546, 5.293, 15.825], [0.547, 11.654, 15.793], [0.322, 0.789, 17.065], [0.316, 7.174, 17.078], [1.868, 3.983, 17.081], [1.872, 10.356, 17.073], [3.94, 3.031, 17.202], [3.929, 9.39, 17.178], [2.595, 6.211, 17.202], [2.61, 12.582, 17.154], [0.536, 5.325, 18.402], [0.581, 11.698, 18.361], [1.647, 2.12, 18.393], [1.622, 8.528, 18.392], [2.036, 6.614, 21.231], [4.223, 5.356, 20.672], [1.999, 9.147, 20.723], [4.196, 7.886, 21.215], [2.011, 11.739, 20.972], [4.161, 10.426, 21.032], [2.007, 14.313, 20.642], [4.165, 13.047, 21.103], [2.046, 16.832, 21.218], [4.206, 15.567, 21.255], [2.709, 7.942, 23.542], [4.886, 6.649, 23.755], [2.704, 10.472, 23.88], [4.884, 9.21, 23.656], [2.705, 12.983, 23.825], [4.885, 11.723, 23.306], [2.708, 15.522, 23.573], [4.885, 14.248, 23.712], [2.72, 5.369, 23.726], [4.887, 16.821, 23.697], [1.99, 6.65, 26.242], [4.164, 5.377, 26.242], [1.99, 9.196, 26.242], [4.164, 7.923, 26.242], [1.99, 11.742, 26.242], [4.164, 10.469, 26.242], [1.99, 14.287, 26.242], [4.164, 13.014, 26.242], [1.99, 16.833, 26.242], [4.164, 15.56, 26.242], [2.715, 7.923, 28.613], [4.888, 6.65, 28.613], [2.715, 10.468, 28.613], [4.888, 9.196, 28.613], [2.715, 13.014, 28.613], [4.888, 11.741, 28.613], [2.715, 15.56, 28.613], [4.888, 14.287, 28.613], [2.715, 5.377, 28.613], [4.888, 16.833, 28.613]]}, "structure_relaxed_by_DFT": {"cell_angstrom": [[4.347, 0.0, 0.0], [0.0, 12.729, 0.0], [0.0, 0.0, 34.113]], "elements": ["F", "F", "F", "F", "Y", "Y", "Y", "Y", "F", "F", "F", "F", "F", "F", "F", "F", "F", "F", "F", "F", "Y", "Y", "Y", "Y", "F", "F", "F", "F", "F", "F", "F", "F", "F", "F", "F", "F", "Y", "Y", "Y", "Y", "F", "F", "F", "F", "F", "F", "F", "F", "F", "F", "F", "F", "Y", "Y", "Y", "Y", "F", "F", "F", "F", "F", "F", "F", "F", "Zn", "Zn", "Zn", "Zn", "Zn", "Zn", "Zn", "Zn", "Zn", "Zn", "Zn", "Zn", "Zn", "Zn", "Zn", "Zn", "Zn", "Zn", "Zn", "Zn", "Zn", "Zn", "Zn", "Zn", "Zn", "Zn", "Zn", "Zn", "Zn", "Zn", "Zn", "Zn", "Zn", "Zn", "Zn", "Zn", "Zn", "Zn", "Zn", "Zn"], "positions_angstrom": [[3.74, 1.011, 5.5], [3.74, 7.376, 5.5], [2.777, 4.194, 5.5], [2.777, 10.558, 5.5], [3.997, 5.563, 6.757], [3.997, 11.927, 6.757], [2.52, 2.38, 6.757], [2.52, 8.745, 6.757], [0.452, 3.318, 6.714], [0.452, 9.683, 6.714], [1.718, 0.136, 6.714], [1.718, 6.5, 6.714], [2.73, 4.236, 8.074], [2.73, 10.6, 8.074], [3.788, 1.054, 8.074], [3.788, 7.418, 8.074], [1.644, 2.139, 8.891], [1.644, 8.503, 8.891], [0.527, 5.321, 8.892], [0.527, 11.685, 8.892], [0.281, 0.831, 10.19], [0.281, 7.196, 10.19], [1.89, 4.013, 10.19], [1.89, 10.378, 10.19], [3.969, 3.042, 10.198], [3.969, 9.407, 10.198], [2.55, 6.225, 10.198], [2.55, 12.589, 10.198], [0.514, 5.308, 11.468], [0.514, 11.672, 11.468], [1.66, 2.126, 11.468], [1.66, 8.49, 11.468], [3.838, 1.057, 12.338], [3.838, 7.419, 12.34], [2.681, 4.238, 12.341], [2.681, 10.602, 12.338], [4.066, 5.53, 13.613], [4.065, 11.895, 13.608], [2.452, 2.35, 13.612], [2.453, 8.712, 13.61], [0.375, 3.32, 13.606], [0.375, 9.682, 13.604], [1.796, 0.139, 13.604], [1.796, 6.5, 13.606], [2.705, 4.223, 14.919], [2.703, 10.585, 14.91], [3.814, 1.042, 14.912], [3.813, 7.402, 14.917], [1.614, 2.129, 15.732], [1.614, 8.487, 15.727], [0.557, 5.308, 15.734], [0.556, 11.672, 15.72], [0.33, 0.797, 17.04], [0.328, 7.167, 17.048], [1.84, 3.983, 17.051], [1.841, 10.348, 17.038], [3.907, 3.038, 17.102], [3.905, 9.401, 17.088], [2.609, 6.221, 17.101], [2.613, 12.585, 17.084], [0.566, 5.334, 18.293], [0.577, 11.697, 18.272], [1.601, 2.14, 18.288], [1.597, 8.523, 18.284], [2.004, 6.643, 21.157], [4.176, 5.369, 20.996], [1.998, 9.183, 21.042], [4.171, 7.916, 21.173], [1.999, 11.737, 21.086], [4.172, 10.46, 21.103], [1.996, 14.287, 20.973], [4.17, 13.014, 21.148], [2.001, 16.825, 21.207], [4.166, 15.555, 21.136], [2.726, 7.916, 23.631], [4.897, 6.64, 23.595], [2.723, 10.465, 23.621], [4.9, 9.193, 23.608], [2.725, 13.008, 23.624], [4.9, 11.732, 23.567], [2.732, 15.553, 23.657], [4.907, 14.278, 23.561], [2.728, 5.372, 23.661], [4.898, 16.83, 23.575], [1.977, 6.641, 26.013], [4.15, 5.368, 26.013], [1.977, 9.186, 26.013], [4.15, 7.914, 26.013], [1.977, 11.732, 26.013], [4.15, 10.459, 26.013], [1.977, 14.278, 26.013], [4.15, 13.005, 26.013], [1.977, 16.824, 26.013], [4.15, 15.551, 26.013], [2.701, 7.914, 28.383], [4.875, 6.641, 28.383], [2.701, 10.459, 28.383], [4.875, 9.186, 28.383], [2.701, 13.005, 28.383], [4.875, 11.732, 28.383], [2.701, 15.551, 28.383], [4.875, 14.278, 28.383], [2.701, 5.368, 28.383], [4.875, 16.824, 28.383]]}, "run_times": ["search of a film's placings with PET-MAD (104 atoms): 93 s on 16 vCPUs (AMD EPYC).", "r²SCAN+rVV10 relaxation of a slab, 5 runs (40 to 104 atoms): 26 to 535 s each on 16 vCPUs (AMD EPYC, Intel Xeon).", "r²SCAN+rVV10 levels of a slab (104 atoms): 60 s on 16 vCPUs (Intel Xeon)."]}